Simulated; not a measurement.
{"formula": "Ni5Pd3", "space_group": "P4/mmm", "property": "magnetic ground state among collinear orders", "method": {"name": "r²SCAN", "program": "dft", "known_error": "On metals of V to Ni other than oxides and halides in our tests, it told rightly whether a magnet has a net moment or is an antiferromagnet in 82 of 96, made strong magnets' net moments 14% too large on average, and gave moments to 13 of 22 that have no magnetic order. Its competing phases and elements may have used one too. Put on one zero, their energies agreed within 0.13 meV per atom in nine of ten, but about one magnetic run in fifty ended in another state."}, "notes": ["The moments are spins alone, and a site's is that within a sphere whose radius is about 0.4 of its atom's shortest bond.", "A label such as Ni1 counts that element's sites, in the structure's order.", "Moments that are too large can reverse the polarisation's sign, as they do in iron.", "In our tests r²SCAN made most magnetic metals' net moments too large, a few by over half. A weak moment can be several times too large, and even a large one may not be real."], "caution": "Some of these results are doubtful; see the notes after them.", "structure": {"cell": {"a": 2.633, "c": 14.163}, "sites": [["Ni", "1a", 0, 0, 0], ["Ni", "2g", 0, 0, 0.2229], ["Ni", "2h", 0.5, 0.5, 0.1129], ["Pd", "1b", 0, 0, 0.5], ["Pd", "2h", 0.5, 0.5, 0.3507]], "relaxed_in": "r²SCAN", "starting_structure": "a calculated one from the Alexandria database"}, "values": {"magnetic_order": "ferromagnetic", "kind_of_order_is_decided_in_this_method": false, "net_moment_μB_per_formula_unit": 4.5, "magnetisation_T": 0.53, "site_moments_μB": {"Ni1": 0.76, "Ni2": 0.89, "Ni3": 0.86, "Pd1": 0.14, "Pd2": 0.24}, "spin_polarisation_at_fermi_level_percent": -69, "list_of_orders": [{"order": "parallel spins", "energy_meV_per_magnetic_atom": 0}, {"order": "spins opposed in none of the Ni2–Ni3 pairs at 2.44 Å, none of the Ni1–Ni3 pairs at 2.46 Å, none of the Ni1–Ni2 pairs at 3.19 Å and all of the Ni2–Ni2 pairs at 7.89 Å", "energy_meV_per_magnetic_atom": 3.2}, {"order": "spins opposed in none of the Ni2–Ni3 pairs at 2.44 Å, half of the Ni1–Ni3 pairs at 2.46 Å, half of the Ni1–Ni2 pairs at 3.19 Å and all of the Ni2–Ni2 pairs at 7.89 Å", "energy_meV_per_magnetic_atom": 31}]}, "ground_state": {"method": "r²SCAN", "program": "dft", "energy_above_hull_meV_per_atom": 48}, "notes_on_the_results": {"notes": ["By their coarse meshes of k-points, the list's energies can be several meV off.", "The polarisation is averaged over about 0.1 eV, and is negative since it favours the minority spin.", "The magnetic order is undecided, since the lowest states are too close to rank with confidence. One of them has opposed spins and no net moment, and the values are for another.", "This is the lowest state found from 31 collinear starts. The list's distances and energies, per Ni, are from rougher runs with fewer k-points, on the structure relaxed from parallel spins. With the two compared states relaxed and with the full k-points, the best other state lies 2.1 meV per Ni higher. The list leaves out further states, from +86 up."]}}